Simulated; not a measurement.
{"step": "Rh(cod)(Cp)* → Rh(cyclo[CH2CH2CHCHCH2CHCHCH])(Cp)* + H*", "abbreviations": {"cod": "1,5-cyclooctadiene, C8H12", "Cp": "cyclopentadienyl, C5H5"}, "face": "Rh(111)", "about": "Part of a network of reactions for the thermal atomic layer deposition of Rh on itself. The slab was cut from the crystal at rev-vdW-DF2's lattice (a = 3.811 Å), and is 6.6 Å thick, with its lowest 50% of atoms held. In rev-vdW-DF2's tests of this slab with Cl, CO and an adatom, a finer k-mesh than the energies' moved an energy of adsorption by up to 0.01 eV (0.6%), a wider cell (where the site was the same) by 0.04 eV (2.1%), and more held layers by 0.06 eV (3.0%), where the percentages are of those energies' mean size. The clean slab has no moment in rev-vdW-DF2, but r²SCAN+rVV10 has a magnetic state that is 3 meV an atom lower, which isn't used.", "method": "Plane-wave PAW DFT in our DFT code. rev-vdW-DF2 made the structures and vibrations, from starts that learned potentials proposed, and r²SCAN+rVV10, optB88-vdW and RPBE are single points on those structures. optB88-vdW is close kin to rev-vdW-DF2, so their agreement shows little, and RPBE has no dispersion, so it binds large fragments too weakly. A star marks what is adsorbed. Each fragment is alone in its cell on a clean face, where a film that grows is crowded and rough. Energies are electronic, with no zero-point energy unless they say so. The slab is Rh100, with its lowest 50 atoms held, in a cell of 1.57 nm² by 27.5 Å, with a dipole correction. Its k-mesh is 2×2 shifted for structures and 3×3 for energies, which are extrapolated from a Gaussian smearing of 0.2 eV. Each energy had a search for lower electronic states. rev-vdW-DF2's also tested for a magnet, and the other methods have spin only where it found one. Wavenumbers are with the slab held still, so by the reduced mass the stretch of a bond to one of its atoms is too low, by up to about half where that atom is much the lighter. Reactants and products are each at their lowest found, and apart, from runs that aren't among those timed here. For a metal complex that any cycle doses, a whole silane, H2, O2, O3 and N2O, that is only among the forms in which it lands from the gas. Free molecules and solids were relaxed in rev-vdW-DF2 too, in cells and meshes of their own, and each method has one cutoff for them and the slab. Atoms count as bonded within 1.22 times the sum of their covalent radii plus 0.1 Å, and hollows of different stacking aren't told apart.", "search": "The learned potential PET-MAD began 18 scans and 40 guesses with the bonds half made, and refined the lowest, which it also tried at 24 other places. Another learned potential climbed from 32 copies of the lowest tops. DFT tried 4 of the lowest paths, and a lower one may exist. Moves between sites and conformers are taken to be faster than the step. One calculator jumped between all these structures, which is the likely cause of any warning on its trajectory's energy.", "known_errors": ["Against 15 barriers of small molecules on Ru, Rh, Ir and NiAl, derived from measurements (three are those of functionals that match molecular beams, one of them RPBE), the mean absolute error was 0.41 eV (46% of the mean size) in rev-vdW-DF2, 0.50 (55%) in r²SCAN+rVV10, 0.35 (39%) in optB88-vdW and 0.16 (18%) in RPBE. On average rev-vdW-DF2 put the 7 from the gas 0.56 eV (77%) too low, the 5 splittings on the surface 0.29 eV (31%) too low and the 3 recombinations 0.28 eV (22%) too high. In rev-vdW-DF2, 29 differences between them of over 0.2 eV (0.87 on average) were 58% off, and 86% had the right sign. So rev-vdW-DF2 missed our pass mark (0.2 eV and 25%, with differences under 50% off and 85% right in sign). RPBE met it. Trends between faces are barely tested. No measured case had a halogen, a precursor or a large ligand, or was on Mo or a silicide.", "In all 26 whole reactions that were checked against tabulated enthalpies (of metal halides, carbonyls and RuO₄), all four methods put the way from the gaseous precursor to the film too far uphill, by a mean 1.6 to 1.9 eV a molecule (47% to 57% of the mean size). Their spread doesn't show this error, and how it's shared among the steps is unknown.", "A random 162 steps were searched again on PET-MAD alone, about three times as hard and from another seed. In rev-vdW-DF2 its top was over 0.1 eV lower (about 14% of a typical barrier) in 24, and that much higher in 11. Only 10 of the lower ones were converged saddles that lead to the products, and those were at most 0.5 eV lower.", "As a test of the program alone, VASP made r²SCAN+rVV10 single points on the same structures for 1099 steps of smaller fragments without spin. Its barriers differed from our DFT code's by a mean 0.004 eV (0.6% of their mean size), and by at most 0.03."], "outcome": "The top is a saddle that was converged on DFT's forces, with a negative curvature along its mode. DFT relaxations from its two sides gave the structures before and after it. Those could stop at 0.05 eV/Å, so either may be a shelf and no true minimum.", "top_above_the_reactants_eV": {"rev-vdW-DF2": 0.83, "r²SCAN+rVV10": 0.88, "optB88-vdW": 0.77, "RPBE": 0.9, "range": "0.13 eV, 15% of their mean size (0.11 eV without RPBE)"}, "top_above_the_free_molecule_eV": {"rev-vdW-DF2": -0.71, "r²SCAN+rVV10": -1.05, "optB88-vdW": -0.73, "RPBE": 1.08, "range": "2.13 eV, 239% of their mean size (0.34 eV without RPBE)", "signs": "differ, but only by RPBE's"}, "reaction_energy_eV": {"rev-vdW-DF2": -1.56, "r²SCAN+rVV10": -1.82, "optB88-vdW": -1.47, "RPBE": -0.27, "range": "1.55 eV, 121% of their mean size (0.35 eV without RPBE)", "signs": "agree"}, "rates": {"about": "By transition-state theory, at kT/h over the highest in free energy of the top and the two sides, with no tunnelling, diffusion or count of equivalent paths. Where two fragments meet, a constant is per site, and is to be multiplied by both coverages. The adsorbate's atoms vibrate harmonically on a rigid slab, with imaginary modes and those under 50 cm⁻¹ raised to that, which understates the entropy of what is loosely bound.", "°C": [200, 300, 400], "forward": {"rev-vdW-DF2_zero_point_change_to_the_top_eV": -0.14, "rev-vdW-DF2_prefactor_over_the_top_at_300_°C_per_s": "1.3e+13", "log10_rate_constant_per_s": {"rev-vdW-DF2": [5.7, 7.0, 8.0], "r²SCAN+rVV10": [5.2, 6.6, 7.6], "optB88-vdW": [6.3, 7.5, 8.4], "RPBE": [5.0, 6.4, 7.5], "range": [1.3, 1.1, 0.9], "range_without_RPBE": [1.1, 0.9, 0.8]}}, "backward": {"rev-vdW-DF2_zero_point_change_to_the_top_eV": 0.09, "rev-vdW-DF2_prefactor_over_the_top_at_300_°C_per_s": "1.1e+14", "log10_rate_constant_per_s": {"rev-vdW-DF2": [-12.4, -7.7, -4.4], "r²SCAN+rVV10": [-15.7, -10.5, -6.8], "optB88-vdW": [-10.8, -6.4, -3.4], "RPBE": [0.7, 3.0, 4.7], "range": [16.4, 13.5, 11.5], "range_without_RPBE": [4.9, 4.1, 3.4]}}, "from_the_gas": {"about": "Of an ideal gas that is trapped at every collision, and then either leaves or takes this step, on 15 sites a nm².", "collisions_per_site_and_s_at_10_Pa": [4900.0, 4400.0, 4100.0], "log10_chance_per_collision": {"rev-vdW-DF2": [0.0, 0.0, 0.0], "r²SCAN+rVV10": [0.0, 0.0, 0.0], "optB88-vdW": [0.0, 0.0, 0.0], "RPBE": [-15.1, -13.2, -11.8], "range": [15.1, 13.2, 11.8], "range_without_RPBE": [0.0, 0.0, 0.0]}}}, "in_rev-vdW-DF2": {"apart": {"Rh(cod)(Cp)*": "C to 1 Rh (×5)", "Rh(cyclo[CH2CH2CHCHCH2CHCHCH])(Cp)*": "Rh to 3 Rh; C to 1 Rh (×7)", "H*": "H to 3 Rh"}, "along_the_path": {"before": {"eV_against_the_top_on_the_structures_mesh": -0.48, "parting_C16–H18_Å": 1.13, "bonded": "C to 1 Rh; H to 1 Rh"}, "top": {"eV_against_the_top_on_the_structures_mesh": 0.0, "parting_C16–H18_Å": 1.56, "bonded": "C to 1 Rh (×2); H to 1 Rh (×2)"}, "after": {"eV_against_the_top_on_the_structures_mesh": -0.6, "parting_C16–H18_Å": 2.69, "bonded": "C to 1 Rh (×2); H to 1 Rh; H to 3 Rh"}}, "at_the_top": {"bonds_to_the_slab_Å": {"C14–Rh(s)": [2.41], "H15–Rh(s)": [1.92], "C16–Rh(s)": [2.29], "H18–Rh(s)": [1.63]}, "own_bonds_Å": {"Rh1–C2": 2.17, "Rh1–C4": 2.14, "C2–C4": 1.42, "C4–C6": 1.52, "C6–C9": 1.54, "Rh1–C12": 2.12, "C9–C12": 1.52, "Rh1–C14": 2.14, "C12–C14": 1.44, "C14–H15": 1.15, "C14–C16": 1.49, "C2–C19": 1.52, "C16–C19": 1.54, "Rh1–C22": 2.3, "Rh1–C24": 2.22, "C22–C24": 1.44, "Rh1–C26": 2.24, "C24–C26": 1.43, "Rh1–C28": 2.22, "C26–C28": 1.43, "Rh1–C30": 2.3, "C22–C30": 1.41, "C28–C30": 1.44}, "bader_charge_e": 0.18, "bader_charges_e": {"Rh1": 0.51, "C2": -0.1, "C4": -0.07, "C6": 0.06, "C9": 0.04, "C12": -0.08, "C14": -0.18, "C16": -0.07, "C19": 0.06, "C22": -0.08, "C24": -0.1, "C26": -0.08, "C28": -0.1, "C30": -0.08}, "work_function_eV": {"clean": 5.42, "with_it": 4.2}, "d_band_centre_of_the_bonded_atoms_when_clean_eV": -1.77, "largest_move_of_a_slab_atom_Å": 0.12, "wavenumbers_cm-1": "868i 24 30 35 45 58 86 105 130 150 194 236 250 282 302 315 332 348 362 380 407 466 490 561 570 577 602 665 692 766 772 778 801 803 809 813 837 851 860 882 891 895 904 937 963 976 980 997 1000 1035 1038 1055 1070 1082 1102 1109 1141 1161 1194 1218 1242 1256 1276 1286 1304 1321 1329 1337 1342 1378 1391 1421 1421 1427 1443 1457 1864 2434 2895 2907 2927 2945 2954 2959 2974 2991 3018 3044 3099 3112 3130 3149 3156", "structure_Å": "Rh1 0.00 0.00 4.33; C2 2.08 0.38 4.81; H3 2.42 -0.43 5.45; C4 1.25 1.38 5.38; H5 1.05 1.28 6.46; C6 1.11 2.79 4.85; H7 2.00 3.39 5.08; H8 0.27 3.26 5.38; C9 0.81 2.82 3.34; H10 0.20 3.70 3.09; H11 1.73 2.93 2.74; C12 0.05 1.56 2.91; H13 -0.98 1.73 2.56; C14 0.70 0.41 2.35; H15 0.03 -0.40 1.88; C16 2.16 0.10 2.34; H17 2.30 -0.99 2.28; H18 3.04 1.04 1.46; C19 2.93 0.62 3.57; H20 3.88 0.07 3.63; H21 3.19 1.69 3.48; C22 -1.17 -1.96 4.08; H23 -0.99 -2.66 3.26; C24 -2.04 -0.81 4.03; H25 -2.66 -0.53 3.18; C26 -2.01 -0.17 5.30; H27 -2.60 0.70 5.60; C28 -1.04 -0.86 6.10; H29 -0.76 -0.62 7.12; C30 -0.55 -1.99 5.35; H31 0.18 -2.72 5.69; Rh(s) 0.02 0.17 0.06; Rh(s) 2.71 0.16 0.12"}}, "notes": ["Rh(cod)(Cp)* is taken as it lands from the gas, with no full bond from its Rh to the slab. A form with one may be much lower, and may be the one in which it lands on another face.", "Whatever has over nine atoms other than H is in a wider cell than the rest. Each energy is taken against its own cell's clean slab.", "In RPBE the reactant lies above the free molecule at this structure, so that method's rates here mean little."], "doubts": ["Some of these results are doubtful; see the notes after them."], "notes_on_the_results": {"doubts": ["Rh(cyclo[CH2CH2CHCHCH2CHCHCH])(Cp)* is 0.15 eV higher in rev-vdW-DF2 in the lowest pose found with no bond past the usual limit."]}, "run_times": ["a search for a fragment's poses with the learned potential PET-MAD (131 atoms): 1,422 s on 16 vCPUs (AMD EPYC).", "a search for a step's saddles with the learned potential PET-MAD (131 atoms): 3,098 s on 16 vCPUs (AMD EPYC).", "rev-vdW-DF2 search for a saddle and its ends in our DFT code, with the learned potential PET-MAD choosing the steps, 2 runs (131 atoms): 2,206 to 3,635 s each on 16 vCPUs (AMD EPYC).", "rev-vdW-DF2 relaxation of a slab in our DFT code (100 atoms): 59 s on 16 vCPUs (AMD EPYC).", "rev-vdW-DF2 single point on a slab in our DFT code, with a search for lower electronic states, 3 runs (100 to 131 atoms): 39 to 1,312 s each on 16 vCPUs (AMD EPYC).", "r²SCAN+rVV10 single point on a slab in our DFT code, with a search for lower electronic states, 2 runs (100 to 131 atoms): 298 to 612 s each on 16 vCPUs (AMD EPYC).", "optB88-vdW single point on a slab in our DFT code, with a search for lower electronic states, 2 runs (100 to 131 atoms): 86 to 219 s each on 16 vCPUs (AMD EPYC).", "RPBE single point on a slab in our DFT code, with a search for lower electronic states, 2 runs (100 to 131 atoms): 68 to 162 s each on 16 vCPUs (AMD EPYC).", "searches for saddles and their ends with a learned potential, and not DFT (131 atoms): 20 s on one shared H100.", "rev-vdW-DF2 force constants of an adsorbate by finite differences in our DFT code, 6 runs (131 atoms): 1,784 to 2,405 s each on 16 vCPUs (AMD EPYC)."]}